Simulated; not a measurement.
{"formula": "Ba2IrGa6", "space_group": "P-3m1", "property": "electric field gradients and quadrupole couplings", "method": {"name": "r²SCAN", "program": "dft", "known_error": "These runs use's own PAW data, which differ from the ground state's."}, "notes": ["The gradients are for atoms at rest. Vzz is the tensor's principal value of largest size. A coupling is the size of eQVzz/h, for the isotope's tabulated quadrupole moment Q (Stone, IAEA, INDC(NDS)-0833, 2021).", "Spin–orbit coupling is left out, which can move the gradients at and beside Ir. In our tests it moved some heavy elements' by next to nothing, and Bi's in Bi₂Se₃ by over half."], "caution": "Some of these results are doubtful; see the notes after them.", "values": {"sites": {"Ba": {"Vzz_1e21_V_per_m2": -0.15, "asymmetry": 0.0, "isotope": "137Ba", "quadrupole_coupling_size_MHz": 0.831, "highest_NQR_line_MHz": 0.415}, "Ir": {"Vzz_1e21_V_per_m2": 3.07, "asymmetry": 0.0, "Vzz_axis": "along c", "isotope": "191Ir", "quadrupole_coupling_size_MHz": 60.5, "highest_NQR_line_MHz": 30.3}, "Ga": {"Vzz_1e21_V_per_m2": -10.6, "asymmetry": 0.13, "isotope": "69Ga", "quadrupole_coupling_size_MHz": 43.9, "highest_NQR_line_MHz": 22.0}}}, "structure": {"cell": {"a": 6.644, "c": 5.616}, "sites": [["Ba", "2d", "1/3", "2/3", 0.1952], ["Ir", "1a", 0, 0, 0], ["Ga", "6i", 0.1517, 0.8483, 0.6803]], "relaxed_in": "r²SCAN", "starting_structure": "a calculated one from the Alexandria database"}, "ground_state": {"method": "r²SCAN", "program": "dft", "energy_above_hull_meV_per_atom": 110, "magnetic_order": "none"}, "notes_on_the_results": {"notes": ["At Ir, a coarser mesh of k-points changes the gradient by 6%.", "By Löwdin's projections in the DFT code, Ir's d orbitals hold 8.07 electrons, and dxy + dx²−y² − (dxz + dyz)/2 − dz² is +0.08, with z along the axis of Vzz. These counts move charge from anions to cations, so they compare only between sites with like neighbours, and to about 0.03 electron. A positive imbalance makes Vzz more positive, but uneven p orbitals, which aren't counted, often outweigh it.", "The gradient at Ir is less sure than the known error says.", "At Ba and Ga, a coarser mesh of k-points may change the gradient by up to a quarter, or by 0.04 × 10²¹ V/m² where it is small."]}, "run_times": {"this_property": ["r²SCAN single point with electric field gradients (9 atoms, 2,205 k-points): 66 s on 4 vCPUs (Intel Xeon).", "r²SCAN single point with electric field gradients on a coarser k-mesh as a check (9 atoms, 1,125 k-points): 55 s on 4 vCPUs (Intel Xeon).", "r²SCAN single point (9 atoms, 486 k-points): 49 s on 4 vCPUs (Intel Xeon).", "Together these used 11 vCPU-minutes."]}}